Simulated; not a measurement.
{"formula": "LiCaCoF6", "space_group": "C2/c", "property": "lattice thermal conductivity", "of": {"temperature_K": 300}, "method": {"name": "harmonic phonons by finite displacements in r²SCAN+U", "program": "Our DFT code for the forces and phonopy 4.13 for the interpolation, with our own scripts for the force constants and sums", "known_error": "In our tests of r²SCAN, 11 of 136 crystals with a measured structure had an imaginary mode, and in 7 crystals whose lowest mode was at 20i to 73i cm⁻¹, VASP's lay within 9 cm⁻¹ of it."}, "notes": ["Wavevectors q are in the reciprocal axes of the conventional cell. After ≡ comes the shortest equivalent one.", "The remaining notes are on the crystal's structure and ground state.", "In our tests on five chlorides and bromides, the gap in r²SCAN with a U was up to 1.5 eV too narrow. We have tested no fluoride, whose gap may be several eV too narrow.", "r²SCAN+U can choose the wrong magnetic order, or give one to a crystal that really has none.", "With a U, an order of the d orbitals can distort a crystal far more than it really does."], "caution": "Some of these results are doubtful; see the notes after them.", "values": {"conductivity_W_per_m_K": null}, "structure": {"cell": {"a": 5.115, "b": 8.706, "c": 9.84, "beta": 90.2}, "sites": [["Li", "4e", 0, 0.3306, 0.25], ["Ca", "4a", 0, 0, 0], ["Co", "4e", 0, 0.6668, 0.25], ["F", "8f", 0.1446, 0.493, 0.8599], ["F", "8f", 0.1697, 0.1849, 0.8611], ["F", "8f", 0.1872, 0.1744, 0.3602]], "relaxed_in": "r²SCAN+U (U = 2.3 eV on Co)", "starting_structure": "a calculated one from the Materials Project"}, "ground_state": {"method": "r²SCAN+U", "program": "our DFT code", "energy_above_hull_meV_per_atom": 7, "magnetic_order": "antiferromagnetic", "kind_of_order_is_decided_in_this_method": false}, "notes_on_the_results": {"notes": ["No conductivity was calculated, since the Boltzmann equation needs every phonon to be real.", "There are imaginary modes at 2 of the 6 wavevectors that were calculated. The lowest calculated mode is 86i cm⁻¹ at the zone-boundary point q = (1, 0, 0) ≡ (0, 1, 0). It has 69% of its kinetic energy on F and 23% on Li. Li moves furthest. So the crystal would distort at 0 K, unless zero-point motion prevents it. Heat can make such a structure stable, which harmonic phonons can't show.", "Its d or f orbitals are ordered, and how its modes split depends on which of their states the search found.", "The remaining notes are on the crystal's structure and ground state.", "The crystal's relaxation began in space group P-31c with 18 atoms in the primitive cell, and didn't keep that symmetry.", "The magnetic order is undecided, since the lowest states are too close to rank with confidence.", "The gap depends on the order: in r²SCAN+U and on the same k-points, another state, with a net moment of 4.0 μB per formula unit, has a gap that is 0.06 eV narrower."]}, "run_times": {"this_property": ["Our DFT code, r²SCAN+U single point, 134 runs (spin-polarised): from 25 s (18 atoms, 128 k-points) to 2.4 min (36 atoms, 64 k-points) on 16 vCPUs (AMD EPYC), summing to 2.7 h.", "Our DFT code, PBEsol+U single point, 4 runs (18 atoms, spin-polarised): from 14 s (24 k-points, light settings) to 25 s (42 k-points) on 4 vCPUs (AMD EPYC), summing to 76 s.", "Our DFT code, PBEsol+U search for the lowest filling of the orbitals, 2 runs (18 atoms, 12 k-points, spin-polarised, light settings): 12 to 19 s each on 4 vCPUs (AMD EPYC).", "Our DFT code, PBEsol+U relaxation, 2 runs (18 atoms, spin-polarised): 17 s (42 k-points, 8 steps) and 27 s (180 k-points, 2 steps) on 16 vCPUs (AMD EPYC).", "Our DFT code, PBEsol+U single point with band energies, 2 runs (18 atoms, 180 k-points, spin-polarised): 24 s (bands at 25 k-points) and 26 s (bands at 79 k-points) on 16 vCPUs (AMD EPYC).", "Our DFT code, PBEsol+U DFPT permittivity and Born charges with their ground state (18 atoms, 75 k-points, 144-point k-mesh for the field's response in a reduced basis, spin-polarised): 4.3 min on 16 vCPUs (AMD EPYC).", "phonopy, phonon spectrum and thermal properties from given force constants (18 atoms): 8 s on 4 vCPUs (AMD EPYC).", "phonopy, phonon density of states from given force constants (18 atoms): 4 s on 4 vCPUs (AMD EPYC).", "Together these used 44 vCPU-hours."]}}